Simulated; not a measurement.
{"formula": "WCr3", "space_group": "P4/mmm", "property": "plasma frequency and Fermi velocity", "method": {"name": "r²SCAN", "program": "The DFT code and BoltzTraP2 26.3.1", "known_error": "In our tests on 28 metals, its plasma frequencies missed the measured ones by 13% in the median and were mostly too high, most of all in the magnets Fe and FeSn, at 1.7 and 2.6 times the measured."}, "notes": ["BoltzTraP2 interpolated the bands from 336 irreducible k-points. The sums over the Fermi surface are at 300 K, without spin–orbit coupling. The plasma frequency is Drude's, unscreened. All electrons are taken to have one mean free path λ, which isn't calculated. Correlations that make electrons heavier are left out.", "These are the figures of the magnetic order that is given, and can change much with that order.", "The remaining notes are on the crystal's structure and ground state.", "r²SCAN puts the magnetic metals Cr, Fe and Co too low in energy beside many of their compounds, so one that has been made can seem unstable, most of all where that element is among its competing phases.", "r²SCAN can give a metal moments that are too large, or that the real one lacks, and can choose the wrong order."], "values": {"plasma_frequency_eV": 3.85, "rms_fermi_velocity_1e5_m_per_s": 6.12, "resistivity_times_mean_free_path_1e-16_ohm_m2": 21.0, "lowest_plasma_frequency_eV": 3.76, "highest_plasma_frequency_eV": 4.03, "resistivity_times_mean_free_path_along_best_axis_1e-16_ohm_m2": 19.7, "resistivity_times_mean_free_path_along_worst_axis_1e-16_ohm_m2": 21.7, "spin_polarisation_of_current_percent": 9}, "structure": {"cell": {"a": 4.226, "c": 2.989}, "sites": [["W", "1a", 0, 0, 0], ["Cr", "1c", 0.5, 0.5, 0], ["Cr", "2e", 0, 0.5, 0.5]], "relaxed_in": "r²SCAN", "starting_structure": "a calculated one from the Alexandria database"}, "ground_state": {"method": "r²SCAN", "program": "dft", "energy_above_hull_meV_per_atom": 136, "magnetic_order": "ferrimagnetic"}, "notes_on_the_results": {"notes": ["The plasma frequency is 3.76 eV in the ab plane and 4.03 along c, with a root mean square of 3.85.", "The resistivity times λ is 21.7 × 10⁻¹⁶ Ω m² in the ab plane and 19.7 along c, with a harmonic mean of 21.0.", "The mean plasma frequency is 2.84 eV for the majority spin and 2.60 eV for the minority spin, which add in squares. In these sums the two spins have 0.10 and 0.10 states per eV and atom, with root-mean-square velocities of 6.48 and 5.75 × 10⁵ m/s. With one relaxation time, the current's spin polarisation is 9%, in favour of the majority spin."]}, "run_times": {"this_property": ["r²SCAN single point with band energies, 3 runs (4 atoms, 3,872 k-points, spin-polarised): from 12 s (bands at 336 k-points) to 19 s (bands at 140 k-points) on 16 vCPUs (Intel Xeon), summing to 46 s.", "BoltzTraP2, band interpolation and Boltzmann transport, 2 runs (4 atoms, 13 bands): 14 s (140 irreducible k-points) and 14 s (336 irreducible k-points) on 4 vCPUs (Intel Xeon).", "Together these used 14 vCPU-minutes."]}}